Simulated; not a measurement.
{"formula": "Y2NbPt4Ge3", "space_group": "P-4m2", "property": "electric field gradients and quadrupole couplings", "method": {"name": "r²SCAN", "program": "dft", "known_error": "These runs use's own PAW data, which differ from the ground state's."}, "notes": ["The gradients are for atoms at rest. Vzz is the tensor's principal value of largest size. A coupling is the size of eQVzz/h, for the isotope's tabulated quadrupole moment Q (Stone, IAEA, INDC(NDS)-0833, 2021). A site's number counts its element's sites in the structure's order.", "Spin–orbit coupling is left out, which can move the gradients at and beside Pt. In our tests it moved some heavy elements' by next to nothing, and Bi's in Bi₂Se₃ by over half."], "caution": "Some of these results are doubtful; see the notes after them.", "structure": {"cell": {"a": 4.154, "c": 10.839}, "sites": [["Y", "2g", 0, 0.5, 0.2673], ["Nb", "1a", 0, 0, 0], ["Pt", "1c", 0.5, 0.5, 0.5], ["Pt", "1d", 0, 0, 0.5], ["Pt", "2g", 0, 0.5, 0.8595], ["Ge", "1b", 0.5, 0.5, 0], ["Ge", "2g", 0, 0.5, 0.6373]], "relaxed_in": "r²SCAN", "starting_structure": "a calculated one from the Alexandria database"}, "values": {"sites": {"Y": {"Vzz_1e21_V_per_m2": -3.34, "asymmetry": 0.16}, "Nb": {"Vzz_1e21_V_per_m2": -4.22, "asymmetry": 0.0, "isotope": "93Nb", "quadrupole_coupling_size_MHz": 32.6, "highest_NQR_line_MHz": 5.44}, "Pt1": {"Vzz_1e21_V_per_m2": -8.96, "asymmetry": 0.0, "Vzz_axis": "along c"}, "Pt2": {"Vzz_1e21_V_per_m2": -9.87, "asymmetry": 0.0, "Vzz_axis": "along c"}, "Pt3": {"Vzz_1e21_V_per_m2": 2.81, "asymmetry": 0.95, "Vzz_axis": "at right angles to c"}, "Ge1": {"Vzz_1e21_V_per_m2": 6.89, "asymmetry": 0.0, "isotope": "73Ge", "quadrupole_coupling_size_MHz": 32.6, "highest_NQR_line_MHz": 5.44}, "Ge2": {"Vzz_1e21_V_per_m2": -3.78, "asymmetry": 0.74, "isotope": "73Ge", "quadrupole_coupling_size_MHz": 17.9, "highest_NQR_line_MHz": 2.85}}}, "ground_state": {"method": "r²SCAN", "program": "dft", "energy_above_hull_meV_per_atom": 64, "magnetic_order": "none"}, "notes_on_the_results": {"notes": ["By Löwdin's projections in the DFT code, Pt1's d orbitals hold 8.99 electrons, and dxy + dx²−y² − (dxz + dyz)/2 − dz² is +0.03, with z along the axis of Vzz; Pt2's d orbitals hold 9.00 electrons, and dxy + dx²−y² − (dxz + dyz)/2 − dz² is −0.03, with z along the axis of Vzz; Pt3's d orbitals hold 8.84 electrons, and dxy + dx²−y² − (dxz + dyz)/2 − dz² is +0.07, with z along the axis of Vzz. These counts move charge from anions to cations, so they compare only between sites with like neighbours, and to about 0.03 electron. A positive imbalance makes Vzz more positive, but uneven p orbitals, which aren't counted, often outweigh it.", "The gradient at Pt1, Pt2 and Pt3 is what is left of large parts that cancel.", "At Y, Nb, Ge1 and Ge2, a coarser mesh of k-points may change the gradient by up to a quarter, or by 0.04 × 10²¹ V/m² where it is small.", "We haven't compared a gradient at Pt1, Pt2 and Pt3 with measurement, so the known error doesn't cover it.", "Where the asymmetry is near 1, Vzz's sign and axis say little."]}, "run_times": {"this_property": ["r²SCAN single point with electric field gradients (10 atoms, 2,250 k-points): 78 s on 4 vCPUs (Intel Xeon).", "r²SCAN single point with electric field gradients on a coarser k-mesh as a check (10 atoms, 968 k-points): 62 s on 4 vCPUs (Intel Xeon).", "r²SCAN single point (10 atoms, 486 k-points): 71 s on 4 vCPUs (Intel Xeon).", "Together these used 14 vCPU-minutes."]}}